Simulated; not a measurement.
{"formula": "WSe2", "space_group": "P6_3/mmc", "property": "point defect", "of": {"defect": "Co on W's site"}, "method": {"name": "r²SCAN+rVV10 supercell at one k-point, searched from several starting structures in PBEsol, corrected for its size, and set against HSE06's band edges, with the energies of the states that are stable or nearly so from a larger supercell of 114 atoms", "program": "VASP 6.6.1, with our DFT code for the band edges and the permittivity, and pydefect 0.10.1 for the correction", "known_error": "Twenty-nine levels of Ti to Cu, nearly all in tetrahedral semiconductors, were 0.2 eV from measured ones on average, but both in gaps of over 3.5 eV were 0.8 too high; formation energies were 0.5 eV off for Schottky and Frenkel pairs, nearly all in halides, and a like calculation of neutral oxygen vacancies was 0.8 eV off; those tests had no larger supercell. This method failed a later check on 3d metals on a host atom's site, though it would have passed without the cases in Ge. It missed 8 of 35 measured levels, and we allowed at most a fifth. With each missed one put at a band edge, it was off by 19% of the gap on average, and a guess of mid-gap by 23%. That leaves out 10 more, which it hadn't been run for. Of the 19 in hosts other than Ge it missed 1, and was off by 10%, against that guess's 24%."}, "notes": ["Charges from +3 to −3 were calculated, in a supercell of 54 atoms whose images lie 9.9 Å apart. There, at one mean-value k-point, away from Γ, VASP relaxed 47 defect structures with PBEsol, and then, with r²SCAN+rVV10, the best at each charge that the defect held. A relaxation stops, often at its first step in the second functional, once it is predicted to gain under 4 meV more in the first or 8 meV in the second, and that gain is counted. One that runs out of steps may have up to 50 meV left. The size correction (after Kumagai and Oba) uses a static permittivity of 6.4 to 14.6 by axis.", "The remaining notes are on the crystal's structure and ground state.", "The gap in r²SCAN+rVV10 is typically 20 to 30% too narrow, by our tests."], "caution": "Some of these results are doubtful; see the notes after them.", "structure": {"cell": {"a": 3.3, "c": 13.149}, "sites": [["W", "2c", "1/3", "2/3", 0.25], ["Se", "4f", "1/3", "2/3", 0.6233]], "relaxed_in": "r²SCAN+rVV10", "starting_structure": "a measured one from the Crystallography Open Database"}, "values": {"host_band_gap_eV": 1.5, "stable_charges": [1, 0, -1, -2], "transition_levels": [{"charges": "+1/0", "above_valence_band_eV": 0.11, "below_conduction_band_eV": 1.39}, {"charges": "0/-1", "above_valence_band_eV": 0.76, "below_conduction_band_eV": 0.74}, {"charges": "-1/-2", "above_valence_band_eV": 1.06, "below_conduction_band_eV": 0.44}], "formation_energy_with_fermi_level_at_valence_band_top_eV": {"+2": 2.58, "+1": 2.26, "0": 2.37, "-1": 3.13, "-2": 4.19, "-3": 6.09}, "formation_energy_with_fermi_level_in_mid_gap_eV": 2.37, "growth_for_these_energies": {"favours_the_defect": "most", "chemical_potentials_from_elements_at_0_K_eV": {"Co": -0.24, "W": -0.99}, "in_equilibrium_with": ["solid CoSe₂ from the Materials Project"]}, "capture_of_a_carrier": {"charge_before": -1, "captures": "hole", "zero_phonon_line_eV": 0.76, "relaxation_energy_eV": 0.07, "mean_phonon_energy_meV": null, "huang_rhys_factor": null, "classical_barrier_to_nonradiative_capture_eV": null, "emission_peak_if_radiative_eV": 0.69, "emission_width_at_300_K_eV": 0.14}}, "ground_state": {"method": "r²SCAN+rVV10", "program": "our DFT code", "energy_above_hull_meV_per_atom": 0, "magnetic_order": "none"}, "notes_on_the_results": {"notes": ["Aligned by the mean electrostatic potential, HSE06's valence-band top lies 0.18 eV below r²SCAN+rVV10's, and its conduction-band bottom 0.20 eV above r²SCAN+rVV10's, whose gap is 1.12 eV with the supercell's settings. These values leave out spin–orbit coupling, which narrows the ground state's gap by 0.08 eV. Unless it is said below, a deep level stays put while those edges move, so its depth changes by that edge's shift.", "With r²SCAN+rVV10, VASP also relaxed the states that are stable or nearly so in a larger supercell, of 114 atoms whose images lie 14.4 Å apart, and corrected them likewise. That changed their energies by +0.38 eV at +2, +0.34 eV at +1, +0.17 eV at 0, +0.09 eV at −1, −0.07 eV at −2 and +0.08 eV at −3. The results include those changes, while the structures, the relaxation that follows a capture and any other state's energy are the first cell's. Counting from the valence-band top, the first cell alone gave (+1/0) at 0.29 eV; (0/−1) at 0.83 eV; (−1/−2) at 1.22 eV. A still larger cell might move (+1/0), (−1/−2) and the formation energy by up to as much again, either way.", "At a charge of −1, with four unpaired electrons and 48% of the atoms' spin on one Co, it has 6 Se at 2.37 to 2.56 Å, where W had 6 Se at 2.53 Å. At a charge of −2, with five unpaired electrons and 52% of the atoms' spin on one Co, it has 6 Se at 2.49 Å, where W had 6 Se at 2.53 Å. At a charge of 0, with three unpaired electrons and 48% of the atoms' spin on one Co, it has 6 Se at 2.37 to 2.69 Å, where W had 6 Se at 2.53 Å. At a charge of +1, it has 6 Se at 2.39 to 2.41 Å, where W had 6 Se at 2.53 Å.", "At a charge of −1 the defect can capture a hole from the valence-band top, which frees 0.76 eV. The atoms then move, by 2.2 amu^½ Å in mass-weighted distance, and give 0.07 eV to phonons, so the emission peaks at 0.69 eV. They relax too little within the cell for the phonons' energy to be told from noise, but by a classical estimate the band is 0.14 eV wide at half its height at 300 K. As it came, that energy is 15 meV, for a Huang–Rhys factor of 4.7, which is only for information. The two states' parabolas cross 1.7 eV up, which is the classical barrier to capture without light. Any error in HSE06's gap passes into these energies. This isn't the light of a transition within Co's own d or f shells, which wasn't calculated. With so little relaxation the barrier can't be told from noise either. In our tests in GaN, this method's emission peaks were 0.15 to 0.9 eV too low.", "Where Co has a partly filled d or f shell, its levels are less sure, since r²SCAN misplaces such a shell. The spin isn't settled, since in the first supercell, with two unpaired electrons the charge of +1 lies only about 0.14 eV higher than with none; and with one unpaired electron the charge of 0 lies only about 0.10 eV higher than with three; and with no unpaired electrons the charge of −1 lies only about 0.04 eV higher than with four; and with one unpaired electron the charge of −2 lies only about 0.11 eV higher than with five.", "At a charge of +2, where it isn't stable, the last carriers may be the band's own, which only so small a cell holds near the defect. The level (+1/0) lies inside r²SCAN's own valence band, and would leave the gap if it moved with that edge to HSE06's. The level (+1/0) lies so near the valence-band top that the charge +1 may not be stable. Only the nearest neighbours are listed, so longer bonds may be left out.", "The functionals r²SCAN+rVV10 and HSE06 agree that this defect can turn negative (an acceptor level), but not on whether it can also turn positive (a donor level): in r²SCAN+rVV10 it is stable at a charge of +1, 0, −1 and −2; in HSE06 at 0, −1 and −2. A level counts here however deep it is, and needn't dope the crystal. Of the levels that can be compared, (−1/−2) differs most: r²SCAN+rVV10 and HSE06 put it 71% and 65% of the way up their gaps, and differ by 6% of the gap. These results aren't independent: the hybrid starts from r²SCAN+rVV10's structures and spins and tries no other charge, and r²SCAN+rVV10 takes HSE06's band edges. The defect wasn't calculated in DD-RSH-CAM.", "Across a series of dopants on W's site in this crystal, r²SCAN+rVV10, HSE06 and DD-RSH-CAM mostly agree on the trend of the levels that all three give as values. Among 15 dopants, 109 pairs of those levels have the same charges and lie at least 5% of the gap apart in some functional, and all three put 108 of these pairs in the same order. That leaves out any level that one of them doesn't settle, on which they may agree less. On whether a dopant can turn positive, negative, both or neither anywhere in the gap, they agree for 13 of the 15 whose stable charges all three give."]}, "run_times": {"this_property": ["Our DFT code, r²SCAN single point, 2 runs (6 atoms): 4 s (363 k-points) and 6 s (98 k-points) on 4 vCPUs.", "Our DFT code, r²SCAN single point with band energies, 3 runs (6 atoms): from 4 s (98 k-points, bands at 27 k-points) to 15 s (243 k-points, bands at 4 k-points) on 4 vCPUs, summing to 28 s.", "Our DFT code, HSE06 single point with band energies (6 atoms, 128 k-points, bands at 3 k-points): 21 s on 16 vCPUs (AMD EPYC).", "Our DFT code, r²SCAN DFPT Γ-point phonons, permittivity and Born charges with their ground state (6 atoms, 128 k-points, further k-points of its own for the field's response): 44 s on 4 vCPUs (AMD EPYC 9R45).", "pydefect, finite-size charge corrections, 59 runs: 2 to 3 s each on 4 vCPUs (AMD EPYC), summing to 2.3 min.", "Its runs, timed or not, include those on the perfect crystal, and any on an element, but not those behind its hull of competing phases."]}}